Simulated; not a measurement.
{"formula": "HfZrRhCu", "space_group": "F-43m", "property": "plasma frequency and Fermi velocity", "method": {"name": "r²SCAN", "program": "The DFT code and BoltzTraP2 26.3.1", "known_error": "In our tests on 28 metals, its plasma frequencies missed the measured ones by 13% in the median and were mostly too high, most of all in the magnets Fe and FeSn, at 1.7 and 2.6 times the measured."}, "notes": ["BoltzTraP2 interpolated the bands from 256 irreducible k-points. The sums over the Fermi surface are at 300 K, without spin–orbit coupling. The plasma frequency is Drude's, unscreened. All electrons are taken to have one mean free path λ, which isn't calculated. Correlations that make electrons heavier are left out."], "values": {"plasma_frequency_eV": 4.8, "rms_fermi_velocity_1e5_m_per_s": 4.29, "resistivity_times_mean_free_path_1e-16_ohm_m2": 9.54}, "structure": {"cell": {"a": 6.516}, "sites": [["Hf", "4a", 0, 0, 0], ["Zr", "4b", 0.5, 0.5, 0.5], ["Rh", "4c", 0.25, 0.25, 0.25], ["Cu", "4d", 0.75, 0.75, 0.75]], "relaxed_in": "r²SCAN", "starting_structure": "a calculated one from the Alexandria database"}, "ground_state": {"method": "r²SCAN", "program": "dft", "energy_above_hull_meV_per_atom": 88, "magnetic_order": "none"}, "notes_on_the_results": {"notes": ["On their own k-mesh, these sums have 0.83 states per eV and atom at the Fermi level."]}, "run_times": {"this_property": ["r²SCAN single point with band energies, 5 runs (4 atoms, 9×9×9 k-mesh): from 7 s (bands at 104 k-points) to 18 s (bands at 320 k-points) on 4 vCPUs (AMD EPYC), summing to 59 s.", "BoltzTraP2, band interpolation and Boltzmann transport, 3 runs (4 atoms, 4 bands): from 6 s (45 irreducible k-points) to 6 s (256 irreducible k-points) on 4 vCPUs (Intel Xeon), summing to 18 s.", "Together these used 5.1 vCPU-minutes."]}}